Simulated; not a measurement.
{"formula": "Fe2Pt3Al", "space_group": "Cmmm", "property": "relaxed structure and formation energy", "method": {"name": "r²SCAN", "program": "our DFT code", "known_error": "On magnetic metals in our tests, it missed measured formation enthalpies by 0.08 eV per atom and volumes by 2% on average. Its competing phases and elements may have used any of our builds. Put on one zero, their energies agreed within 0.13 meV per atom in nine of ten, but about one magnetic run in fifty ended in another state."}, "notes": ["A learned potential took the relaxation's first steps, and DFT finished it. No distortion of lower symmetry was looked for, except any that an order of spins or orbitals brings, so the crystal may be unstable against one.", "The values with spin–orbit coupling rest on a further run, with no atom moved and the spins started along c. All the others leave it out. In our tests on six compounds, our DFT code and VASP differed by 0.01 eV per atom on average in the coupling's effect on the formation energy.", "The hull is built from a list of measured and predicted phases of these elements, in the same method. Most of those were relaxed by a learned potential and then loosely by DFT, which in a few left the potential's cell as it was.", "In our tests the cohesive energies of 22 transition metals missed by 0.4 eV per atom on average, and a compound carries its elements' errors in proportion.", "The states at the Fermi level are averaged over about 0.1 eV.", "A label such as Fe1 counts that element's sites, in the structure's order.", "The formation energy is relative to ferromagnetic bcc Fe, fcc Pt and fcc Al.", "Our list of phases has no other structure of this formula, so none was compared.", "r²SCAN puts the magnetic metals Cr, Fe and Co too low in energy beside many of their compounds, so one that has been made can seem unstable, most of all where that element is among its competing phases. In our tests, the formation energies of CoSb, Co₂P, Zr₂Co, HfCo₂, FeGe, FeSi and Cr₃Si lay about 0.1 to 0.2 eV per atom above measured ones, but those of Pt's alloys with Cr or Fe (CrPt₃, FePt, FePt₃ and Fe₃Pt) lay about as far below.", "r²SCAN can give a metal moments that are too large, or that the real one lacks, and can choose the wrong order."], "values": {"formation_energy_eV_per_atom": -0.582, "energy_above_hull_meV_per_atom": 15, "cohesive_energy_eV_per_atom": 5.58, "band_gap_eV": 0.0, "states_at_fermi_level_per_eV_per_atom": 0.41, "unenhanced_sommerfeld_coefficient_mJ_per_K2_per_mol_of_atoms": 0.97, "density_g_per_cm3": 14.26, "volume_Å3_per_atom": 14.05, "magnetic_order": "ferromagnetic", "kind_of_order_is_decided_in_this_method": true, "net_moment_μB_per_formula_unit": 7.15, "formation_energy_with_spin_orbit_eV_per_atom": -0.561, "band_gap_with_spin_orbit_eV": 0.0, "states_at_fermi_level_with_spin_orbit_per_eV_per_atom": 0.43, "dimensions_of_bonding": 3, "is_polar": false, "nearest_neighbours_Å": {"Pt–Al": 2.62, "Fe–Pt": 2.63}, "neighbours": {"Fe1": "8 Pt (4 at 2.68 and 4 at 2.73 Å) and 4 Fe at 2.80 Å [cuboctahedron]", "Fe2": "8 Pt (4 at 2.63 and 4 at 2.66 Å) and 4 Al at 2.75 Å [cuboctahedron]", "Fe3": "8 Pt (2 at 2.70, 2 at 2.72 and 4 at 2.73 Å) and 4 Fe (2 at 2.76 and 2 at 2.80 Å) [cuboctahedron]", "Pt1": "2 Al at 2.64 Å, 6 Fe (2 at 2.66, 2 at 2.68 and 2 at 2.70 Å) and 4 Pt at 2.78 Å [cuboctahedron]", "Pt2": "3 Al (2 at 2.62 and 1 at 2.66 Å), 5 Fe (1 at 2.63, 1 at 2.72 and 3 at 2.73 Å) and 4 Pt (2 at 2.78 and 2 at 2.79 Å) [cuboctahedron]", "Al": "8 Pt (4 at 2.62, 2 at 2.64 and 2 at 2.66 Å), 2 Fe at 2.75 Å and 2 Al at 2.84 Å [cuboctahedron]"}, "lowest_mixture_of_other_formulas": [{"formula": "FePt", "space_group": "P4/mmm", "share_of_atoms": 0.667, "formation_energy_eV_per_atom": -0.341, "structure_is_from": "the Materials Project"}, {"formula": "PtAl", "space_group": "P2_13", "share_of_atoms": 0.333, "formation_energy_eV_per_atom": -1.11, "structure_is_from": "the Materials Project"}], "energy_above_that_mixture_meV_per_atom": 15}, "structure": {"cell": {"a": 3.93, "b": 11.83, "c": 7.255}, "sites": [["Fe", "2a", 0, 0, 0], ["Fe", "2d", 0, 0, 0.5], ["Fe", "4i", 0, 0.3319, 0], ["Pt", "4l", 0, 0.5, 0.2522], ["Pt", "8n", 0, 0.1665, 0.2607], ["Al", "4j", 0, 0.3368, 0.5]], "relaxed_in": "r²SCAN", "before_relaxation": {"source": "a calculated one from the Alexandria database", "space_group": "Cmmm", "cell": {"a": 3.935, "b": 11.841, "c": 7.33}, "sites": [["Fe", "2a", 0, 0, 0], ["Fe", "2d", 0, 0, 0.5], ["Fe", "4i", 0, 0.3317, 0], ["Pt", "4l", 0, 0.5, 0.2463], ["Pt", "8n", 0, 0.1666, 0.2579], ["Al", "4j", 0, 0.3407, 0.5]]}}, "notes_on_the_results": {"notes": ["The relaxed crystal is itself among the listed phases, one from Alexandria."]}, "run_times": {"relaxation_and_ground_state": ["The learned potential PET-OMat, first guess at the structure, which DFT may not use (12 atoms): 13 s on 4 vCPUs (Intel Xeon).", "Our DFT code, r²SCAN single point, 2 runs (12 atoms, spin-polarised): 10 s (48 k-points) and 32 s (540 k-points) on 4 vCPUs (AMD EPYC 9R45).", "Our DFT code, r²SCAN relaxation (12 atoms, 240 k-points, spin-polarised, 5 steps): 3.9 min on 4 vCPUs (AMD EPYC 7R43).", "Our DFT code, r²SCAN relaxation (12 atoms, 540 k-points, spin-polarised, 4 steps): 4 s on one H100 GPU.", "Our DFT code, r²SCAN single point, 9 runs (12 atoms, light settings): from 12 s (225 k-points) to 38 s (225 k-points, spin-polarised) on 4 vCPUs (Intel Xeon), summing to 4.0 min.", "Our DFT code, r²SCAN single point, 17 runs (spin-polarised): from 9 s (12 atoms, 270 k-points, light settings) to 79 s (24 atoms, 120 k-points, light settings) on 16 vCPUs, summing to 12 min.", "Our DFT code, r²SCAN single point (12 atoms, 225 k-points, spin-polarised, light settings): 84 s on 4 vCPUs (Intel Xeon).", "Our DFT code, r²SCAN relaxation, 2 runs (24 atoms, spin-polarised): 46 s (180 k-points, 4 steps) and 89 s (120 k-points, 9 steps) on 16 vCPUs (Intel Xeon).", "Our DFT code, r²SCAN single point with band energies (12 atoms, 540 k-points, bands at 204 k-points, spin-polarised): 73 s on 4 vCPUs (AMD EPYC 9R45).", "Our DFT code, r²SCAN single point with density of states (12 atoms, 108 k-points, 864-point k-mesh for the density of states, spin-polarised): 71 s on 4 vCPUs (Intel Xeon Platinum 8375C).", "Our DFT code, r²SCAN+SOC single point with density of states (12 atoms, 108 k-points, 864-point k-mesh for the density of states): 11 min on 4 vCPUs (Intel Xeon 6975P-C).", "Together these used 5.4 vCPU-hours and 4 s of an H100."]}}